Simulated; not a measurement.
{"formula": "Sr2FeWO6", "space_group": "P-1", "property": "relaxed structure and formation energy", "method": {"name": "r²SCAN+U (U = 2.5 eV on Fe and 3 eV on W)", "program": "dft", "known_error": "On oxides and halides with a U in our tests, it missed measured formation enthalpies by 0.03 eV per atom and volumes by 1% on average. Its competing phases and elements may have used any of our builds. Put on one zero, their energies agreed within 0.13 meV per atom in nine of ten, but about one magnetic run in fifty ended in another state."}, "notes": ["DFT took every step of the relaxation. No distortion of lower symmetry was looked for, except any that an order of spins or orbitals brings, so the crystal may be unstable against one.", "The values with spin–orbit coupling rest on a further run, with no atom moved and the spins started along c. All the others leave it out.", "The hull is built from a list of measured and predicted phases of these elements, in the same method. Most of those were relaxed by a learned potential and then loosely by DFT, which in a few left the potential's cell as it was.", "The energies of the metals with a U, and of O₂, F₂ and Cl₂, each have a shift that is fitted to measured formation enthalpies.", "A label such as Sr1 counts that element's sites, in the structure's order.", "The formation energy is relative to fcc Sr (ferromagnetic in r²SCAN, unlike the real metal; the moments lower that metal by about 8 meV per Sr atom), Fe's fitted energy, W's fitted energy and O₂'s fitted energy.", "Its gap is called direct or indirect in the zone of the magnetic cell, which is twice as large as the crystal's primitive cell and folds its bands.", "The formation energy isn't corrected for spin–orbit coupling.", "In our tests on oxides, the gap in r²SCAN with a U missed measured ones by 0.5 eV on average, and was about as often too wide as too narrow.", "r²SCAN+U can choose the wrong magnetic order, or give one to a crystal that really has none."], "caution": "Some of these results are doubtful; see the notes after them.", "structure": {"cell": {"a": 5.578, "b": 5.662, "c": 9.701, "alpha": 89.45, "beta": 73.37, "gamma": 60.85}, "sites": [["Sr", "2i", 0.2422, 0.3795, 0.1267], ["Sr", "2i", 0.2523, 0.8744, 0.6218], ["Fe", "1a", 0, 0, 0], ["Fe", "1g", 0, 0.5, 0.5], ["W", "2i", 0.4943, 0.7521, 0.2485], ["O", "2i", 0.201, 0.8559, 0.1537], ["O", "2i", 0.2299, 0.3471, 0.6524], ["O", "2i", 0.2408, 0.0931, 0.3791], ["O", "2i", 0.2629, 0.5914, 0.8801], ["O", "2i", 0.3095, 0.583, 0.3807], ["O", "2i", 0.3294, 0.0866, 0.8838]], "relaxed_in": "r²SCAN+U (U = 2.5 eV on Fe and 3 eV on W)", "before_relaxation": {"source": "a calculated one from the Materials Project", "space_group": "P1", "cell": {"a": 5.677, "b": 5.694, "c": 9.845, "alpha": 73.86, "beta": 73.74, "gamma": 60.49}, "sites": [["Sr", "1a", 0, 0, 0], ["Sr", "1a", 0.2435, 0.2555, 0.2397], ["Sr", "1a", 0.5015, 0.5049, 0.4834], ["Sr", "1a", 0.7472, 0.7606, 0.7458], ["Fe", "1a", 0.3714, 0.3801, 0.8707], ["Fe", "1a", 0.874, 0.8796, 0.3661], ["W", "1a", 0.1218, 0.1334, 0.6197], ["W", "1a", 0.6237, 0.6276, 0.1158], ["O", "1a", 0.024, 0.5258, 0.0087], ["O", "1a", 0.0677, 0.977, 0.4882], ["O", "1a", 0.1811, 0.2909, 0.7555], ["O", "1a", 0.2394, 0.7164, 0.2169], ["O", "1a", 0.2417, 0.7774, 0.7487], ["O", "1a", 0.4961, 0.0356, 0.5246], ["O", "1a", 0.4978, 0.0046, 0.9828], ["O", "1a", 0.5704, 0.4805, 0.9722], ["O", "1a", 0.677, 0.7797, 0.2502], ["O", "1a", 0.7349, 0.2435, 0.7189], ["O", "1a", 0.7537, 0.259, 0.2434], ["O", "1a", 0.9947, 0.4889, 0.4957]]}}, "values": {"formation_energy_eV_per_atom": -2.677, "energy_above_hull_meV_per_atom": 0, "band_gap_eV": 1.71, "gap_is_direct": false, "least_direct_gap_eV": 1.78, "density_g_per_cm3": 6.7, "volume_Å3_per_atom": 12.66, "magnetic_order": "antiferromagnetic", "kind_of_order_is_decided_in_this_method": true, "net_moment_μB_per_formula_unit": 0.0, "band_gap_with_spin_orbit_eV": 1.68, "dimensions_of_bonding": 3, "is_polar": false, "nearest_neighbours_Å": {"W–O": 1.89, "Fe–O": 2.04, "Sr–O": 2.53}, "neighbours": {"Sr1": "12 O at 2.53 to 3.18 Å [distorted SrO₁₂ cuboctahedron]", "Sr2": "11 O at 2.55 to 3.06 Å [1 more O at 3.15 Å]", "Fe1 and Fe2": "6 O at 2.04 to 2.15 Å [FeO₆ octahedron]", "W": "6 O at 1.89 to 1.95 Å [WO₆ octahedron]", "O1 and O2": "1 W at 1.90 to 1.94 Å, 1 Fe at 2.05 to 2.13 Å (W–O–Fe 158 to 163°) and 4 Sr (2 at 2.57 to 2.63 and 2 at 3.02 to 3.17 Å)", "O3 and O4": "1 W at 1.92 Å, 1 Fe at 2.15 Å (W–O–Fe 170 to 173°) and 4 Sr at 2.65 to 2.96 Å", "O5": "1 W at 1.95 Å, 1 Fe at 2.04 Å (W–O–Fe 161°) and 3 Sr (1 at 2.55, 1 at 2.72 and 1 at 2.92 Å)", "O6": "1 W at 1.89 Å, 1 Fe at 2.14 Å (W–O–Fe 158°) and 3 Sr (1 at 2.53, 1 at 2.68 and 1 at 3.05 Å)"}, "shortest_distances_of_other_pairs_Å": {"Sr–W": 3.42, "Sr–Fe": 3.43, "Sr–Sr": 3.91, "Fe–W": 3.92}, "lowest_mixture_of_other_formulas": [{"formula": "Sr5Fe3W2O15", "space_group": "C2/m", "share_of_atoms": 0.625, "formation_energy_eV_per_atom": -2.631, "structure_is_by_analogy": true}, {"formula": "Sr7W4O19", "space_group": "C2/m", "share_of_atoms": 0.25, "formation_energy_eV_per_atom": -2.918, "structure_is_from": "the Materials Project"}, {"formula": "SrWO4", "space_group": "I4_1/a", "share_of_atoms": 0.1, "formation_energy_eV_per_atom": -2.828, "structure_is_from": "the Materials Project"}, {"formula": "Fe", "share_of_atoms": 0.025}], "energy_above_that_mixture_meV_per_atom": -20}, "measured": ["Measured on Sr2FeWO6 (P21/c): volume 12.57 Å³/atom (diffraction)."], "notes_on_the_results": {"notes": ["The crystal's relaxation began in space group P1 with 20 atoms in the primitive cell, and ended within 0.03 Å of the higher symmetry of space group P-1.", "Through its 12 O, Sr1 shares faces with 6 Sr, 4 Fe and 4 W, and corners with 12 Sr. Through its 11 O, Sr2 shares faces with 5 Sr, 3 Fe and 3 W, edges with 1 Sr, 1 Fe and 1 W, and corners with 10 Sr. Through its 6 O, Fe1 shares faces with 8 Sr, and corners with 6 W. Through its 6 O, Fe2 shares faces with 6 Sr, edges with 2 Sr, and corners with 6 W. Through its 6 O, W shares faces with 7 Sr, an edge with 1 Sr, and corners with 6 Fe.", "Another structure of this formula, a measured one (COD 1531102) in space group P2_1/c, lies 1 meV per atom above the crystal, which counts as a tie, and has nearly the same volume.", "The lowest calculated mixture of competing phases rests on the fitted energy of Fe, with which that metal's compounds are usually off by 0.1 eV for each of its atoms, and seldom by over 0.3. Alloys and other metal-rich compounds of Fe are left out in r²SCAN+U, and one of them might lower the mixture.", "Occupations of the d shells' natural orbitals, out of 1 for each spin, with U = 2.5 eV on Fe and 3 eV on W: Fe2, majority 1.00 × 2, 0.99 × 3 and minority 0.95, 0.13, 0.09, 0.05, 0.04; Fe1, majority 1.00 × 2, 0.99 × 3 and minority 0.95, 0.13, 0.09, 0.05, 0.04; W, 0.40, 0.39, 0.36, 0.35 × 2 in both spins.", "The electrons with a U may settle in several states, and this is the lowest that a search found in this cell."]}, "run_times": {"relaxation_and_ground_state": ["The learned potential PET-OMat, first guess at the structure, which DFT may not use (20 atoms): 18 s on 4 vCPUs (AMD EPYC).", "r²SCAN+U single point, 39 runs (spin-polarised): from 14 s (20 atoms, 32 k-points, light settings) to 2.6 min (40 atoms, 16 k-points, light settings) on 16 vCPUs (AMD EPYC), summing to 28 min.", "r²SCAN+U single point, 9 runs (20 atoms, 24 k-points, light settings): from 11 s to 2.4 min (spin-polarised) on 4 vCPUs (AMD EPYC), summing to 8.2 min.", "r²SCAN+U search for the lowest filling of the orbitals, 2 runs (20 atoms, 12 k-points, spin-polarised, light settings): 5.1 to 5.2 min each on 4 vCPUs (AMD EPYC).", "r²SCAN+U search for the lowest filling of the orbitals, 2 runs (40 atoms, 8 k-points, spin-polarised, light settings): 45 s to 3.0 min each on 16 vCPUs (AMD EPYC).", "r²SCAN+U relaxation, 9 runs (spin-polarised): from 77 s (20 atoms, 32 k-points, 10 steps) to 24 min (40 atoms, 84 k-points, 11 steps) on 16 vCPUs (AMD EPYC), summing to 50 min.", "r²SCAN+U single point (20 atoms, 24 k-points, spin-polarised, light settings): 3.6 min on 4 vCPUs (AMD EPYC).", "r²SCAN+U single point, 9 runs (spin-polarised, light settings): from 96 s (20 atoms, 32 k-points) to 6.0 min (40 atoms, 16 k-points) on 16 vCPUs (AMD EPYC), summing to 27 min.", "r²SCAN+U relaxation, with its SCF unconverged, 3 runs (spin-polarised): from 1.9 min (20 atoms, 32 k-points) to 8.0 min (20 atoms, 168 k-points) on 16 vCPUs (AMD EPYC), summing to 14 min.", "r²SCAN+U relaxation (20 atoms, 168 k-points, spin-polarised, 2 steps): 5.4 min on 32 vCPUs (AMD EPYC).", "r²SCAN+U relaxation, 2 runs (spin-polarised): 26 min (20 atoms, 32 k-points, 25 steps) and 52 min (40 atoms, 16 k-points, 18 steps) on 16 vCPUs (AMD EPYC).", "r²SCAN+U single point with band energies, 5 runs (40 atoms, spin-polarised): from 37 s (12 k-points, bands at 15 k-points) to 4.3 min (84 k-points, bands at 107 k-points) on 16 vCPUs (AMD EPYC), summing to 12 min.", "r²SCAN+U+SOC single point with band energies (40 atoms, 12 k-points, bands at 15 k-points): 2.0 min on 16 vCPUs (AMD EPYC).", "Together these used 62 vCPU-hours."]}}